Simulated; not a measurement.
{"property": "hyperfine couplings of a paramagnetic defect, as ESR and ENDOR would see them", "host": "wurtzite AlN", "formula": "AlN", "defect": "Y on a site of Al next to a vacancy of Al", "symbol": "Y_Al–v_Al", "charge": -2, "spin_S": "1/2", "method": "Every coupling is calculated by DFT, and not measured, in the plane-wave PAW program VASP 6.6.1 (a patched build), with the tensors as in Szász, Hornos, Marsman and Gali (Phys. Rev. B 88, 075202). Each is under its method's name: the screened hybrid HSE06; DD-PBE0, an unscreened hybrid with a share of 1/ε∞ = 0.236 of exact exchange (with ε∞ from r²SCAN in our DFT code); the meta-GGA r²SCAN; or the GGA PBEsol. With less exact exchange a trapped carrier tends to spread further. The cell has 160 sites, on r²SCAN's lattice from our DFT code, with the Γ point alone, a cutoff of 400 eV and the PAW files Al_GW, N and Y_sv. The starting structure and the spin came from an earlier search over sites, shapes and spins, in r²SCAN and HSE06 in our DFT code. HSE06 relaxed it at that spin, aiming at forces under 0.05 eV/Å. Each method was then made self-consistent at that one structure and spin, from HSE06's orbitals. To show the one k-point's error, which is probably smaller in the hybrids, PBEsol was also run on a 2×2×2 Monkhorst–Pack mesh. The contact term includes VASP's perturbative term for the core's polarisation at N, which VASP finds with a GGA's potential in every method. It leaves out the frozen core's polarisation at Al and Y. The calculation is scalar-relativistic, with no spin–orbit coupling, and so has no g shift and no orbital term. It has no vibrations either. Nuclear spins, moments and abundances are from EasySpin's table, after Stone (IAEA INDC(NDS)-0658 and 0650).", "lab_check": "For nuclei other than transition-metal guests' own, the method passed its check against 73 measured couplings of 45 centres: HSE06's median error in a coupling's size was 7%, with 65 within 30%. DD-PBE0's was 7%, r²SCAN's 10% and PBEsol's 19%. HSE06's median error in 16 measured quadrupole couplings' sizes was 8%, and 58 of 71 centres had the point group of their source's model. Signs weren't checked, and many of the measured values were read from abstracts or from others' tables. Another 8 measured centres have no finished calculation.", "known_error": "In tests in HSE06 on a few centres, the largest coupling of the atom with the most spin changed by up to 7% in a cell twice as large (5 centres, in SiC, AlN, Si₃N₄ and HfO₂), by up to 3% with a higher cutoff and finer grids (9 centres), and by under 1% when relaxed further (10). In the first two of those tests, weaker couplings changed by up to 11% and 6%. All of those were at the Γ point. For five more centres in smaller cells of InGaZnO₄, In₂O₃ and ZnO, three of them at a mean-value point, the higher cutoff and finer grids changed none by over 4%. In narrower gaps the spin reaches further, and the errors are larger: for Se⁺ in Si, in PBEsol, 512 sites on a mesh changed the nearest Si's coupling by about 20%, and a weaker one by over a factor of two. Each PAW file was tested on a few small radicals or free ions, against all-electron X2C in PySCF in the same functional, with the coupling's operator by our own code. Each isotope below has VASP's error in a for the worst test with s-like spin, and for the worst with pure p or d spin, whose a comes from polarisation alone, where there was such a test. Those errors are percentages of the all-electron HSE06 value, and a positive one lies on the side away from zero. With p or d spin, much of r²SCAN's and PBEsol's difference from HSE06 in a is this error in the core's treatment, so b and the atoms' spins compare the functionals more fairly. The field gradients weren't tested in that way. Quadrupole couplings of B, Zn, Ga, Ge and In may be somewhat off. Searching 61 defects again, with three times the random moves, found a lower state at 7 of their 183 stable charges (4%).", "definitions": "Couplings are for H = S·A·I, with the state's whole spin S, and include the sign of the isotope's magnetic moment. The isotropic part a is the contact term. The axial part b is half of the dipolar principal value of largest size, so an axial tensor has a + 2b along its axis and a − b across it. At g = 2, 28.0 MHz splits a line by 1 mT. Vzz is the electric field gradient's principal value of largest size, and η is |Vxx − Vyy|/|Vzz|. In the methods other than HSE06, b and Vzz are from the principal values whose axes lie nearest to HSE06's. An atom's spin is the net spin, in electrons, of all the space that is nearer to it than to any other atom, so a vacancy's is shared among its neighbours. The parts by angular momentum are those within its PAW sphere, which misses much of a diffuse orbital and can take in some of a neighbour's. Places are in Å from the defect's middle. They and the axes are in the Cartesian frame of the primitive cell below. A small v is a vacancy.", "notes": ["The quadrupole coupling of Al may be somewhat too small, through its PAW file."], "structure_in_HSE06": {"in_words": "One Y lies 0.48 Å from a 4-fold site of Al, with 4 N at 2.17 to 2.26 Å. A 4-fold site of Al is empty, 2.59 Å from the Y. Of the host's other atoms, these have drawn together: Al–N from 3.08 to 2.06 Å.", "atoms_as_element_x_y_z_spin": ["Y -0.67 0.39 -1.04 0.00", "N -1.07 0.62 1.08 0.05", "N 2.33 0.60 0.37 0.02", "N 0.65 -2.35 0.37 0.02", "N 0.66 -0.39 3.20 0.79", "N 0.94 -0.55 -2.14 0.00", "N -2.51 -0.45 -2.03 0.00", "N -0.87 2.41 -2.03 0.00"]}, "spin_on_all_atoms_by_element": {"HSE06": {"Al": 0.0, "N": 1.0, "Y": 0.0}, "DD-PBE0": {"Al": 0.0, "N": 1.0, "Y": 0.0}, "r²SCAN": {"Al": 0.0, "N": 1.0, "Y": 0.0}, "PBEsol": {"Al": 0.02, "N": 0.97, "Y": 0.0}, "PBEsol on the mesh": {"Al": 0.02, "N": 0.98, "Y": 0.0}}, "isotopes": {"⁸⁹Y": {"I": "1/2", "γ/2π_MHz/T": -2.095, "natural_abundance_percent": 100.0, "tests_on_radicals": {"with pure d spin": "none", "with s-like spin": {"all_electron_a_in_HSE06_MHz": -782, "VASP's_error_percent": {"HSE06": 3, "r²SCAN": 4, "PBEsol": 3}}, "VASP's_error_in_b_in_HSE06_percent": 8}}, "¹⁴N": {"I": "1", "γ/2π_MHz/T": 3.078, "Q_barn": 0.02044, "natural_abundance_percent": 99.632, "tests_on_radicals": {"with s-like spin": {"all_electron_a_in_HSE06_MHz": 127, "VASP's_error_percent": {"HSE06": 2, "r²SCAN": 13, "PBEsol": 5}}, "with pure p spin": {"all_electron_a_in_HSE06_MHz": 26.2, "VASP's_error_percent": {"HSE06": 6, "r²SCAN": 67, "PBEsol": 22}}, "VASP's_error_in_b_in_HSE06_percent": 3}}, "²⁷Al": {"I": "5/2", "γ/2π_MHz/T": 11.103, "Q_barn": 0.1466, "natural_abundance_percent": 100.0, "tests_on_radicals": {"with s-like spin": {"all_electron_a_in_HSE06_MHz": 640, "VASP's_error_percent": {"HSE06": -1, "r²SCAN": -5, "PBEsol": 0}}, "with pure p spin": {"all_electron_a_in_HSE06_MHz": -118, "VASP's_error_percent": {"HSE06": 4, "r²SCAN": 11, "PBEsol": -4}}, "VASP's_error_in_b_in_HSE06_percent": 0}}}, "about_the_shells": "No symmetry was imposed on the runs. The approximate point group has those of the crystal's operations that keep the nearby atoms within 0.07 Å (0.2 Å in a flexible network, if its bonds match), and the main spins and their couplings within 15%, in HSE06 or on a mesh if one was run. Spins and tensors are averaged over it, since the supercell and its k-point often have less symmetry than the defect. Where they split like nuclei by more than that, the group found is too low. A shell is the nuclei of one element that lie about as far from the defect's middle and whose principal values match within about 5% of the largest, by symmetry or by chance. Its values are their mean, and its place, neighbours and axis are those of one of them. Only the defect's own atoms, those with the most spin and the most strongly coupled are given, and none that lies nearly as close to the defect's image in the next cell. The values are for one frozen structure, whose spin can be gathered on fewer atoms than ESR finds. A real centre that hops or tunnels between like distortions shows their average, and one on another of the host's sites may differ.", "approximate_point_group": "Cs", "shells": [{"nucleus": "⁸⁹Y", "count": 1, "role": "the defect's own", "place_Å": "-0.67 0.39 -1.04", "from_the_nearest_atom_with_the_most_spin_Å": 4.51, "neighbours": "4 N at 2.17 to 2.26 Å", "spin_on_each_atom": {"HSE06": 0.002, "DD-PBE0": 0.002, "r²SCAN": 0.002, "PBEsol": 0.003, "PBEsol on the mesh": 0.003}, "spin_in_its_sphere_in_HSE06": {"p": 0.002}, "isotropic_a_MHz": {"HSE06": 0.38, "DD-PBE0": 0.4, "r²SCAN": 0.42, "PBEsol": 0.47, "PBEsol on the mesh": 0.5}, "axial_b_MHz": {"HSE06": -0.39, "DD-PBE0": -0.4, "r²SCAN": -0.58, "PBEsol": -0.94, "PBEsol on the mesh": -0.94}, "principal_values_in_HSE06_MHz": [0.83, 0.7, -0.39], "axis_of_b_in_HSE06": "0.84 -0.48 -0.26"}, {"nucleus": "¹⁴N", "count": 1, "role": "the one with the most spin in HSE06", "place_Å": "0.66 -0.39 3.20", "neighbours": "3 Al at 1.86 Å", "spin_on_each_atom": {"HSE06": 0.786, "DD-PBE0": 0.783, "r²SCAN": 0.745, "PBEsol": 0.637, "PBEsol on the mesh": 0.635}, "spin_in_its_sphere_in_HSE06": {"s": 0.019, "p": 0.504}, "isotropic_a_MHz": {"HSE06": 25.6, "DD-PBE0": 25.1, "r²SCAN": 46.8, "PBEsol": 18.0, "PBEsol on the mesh": 17.9}, "core's_part_of_a_in_HSE06_MHz": -36.5, "axial_b_MHz": {"HSE06": 36.6, "DD-PBE0": 36.5, "r²SCAN": 35.4, "PBEsol": 29.6, "PBEsol on the mesh": 29.5}, "principal_values_in_HSE06_MHz": [98.8, -11.0, -11.0], "axis_of_b_in_HSE06": "-0.08 0.05 1.00", "quadrupole_coupling_eQVzz/h_MHz": {"HSE06": 5.14, "DD-PBE0": 5.13, "r²SCAN": 4.84, "PBEsol": 4.02, "PBEsol on the mesh": 3.99}, "η_in_HSE06": 0.06}, {"nucleus": "²⁷Al", "count": 1, "place_Å": "-0.95 0.54 3.14", "from_the_nearest_atom_with_the_most_spin_Å": 1.86, "neighbours": "5 N at 1.86 to 2.23 Å", "spin_on_each_atom": {"HSE06": -0.009, "DD-PBE0": -0.009, "r²SCAN": -0.011, "PBEsol": -0.006, "PBEsol on the mesh": -0.006}, "spin_in_its_sphere_in_HSE06": {"s": -0.004, "p": -0.007}, "isotropic_a_MHz": {"HSE06": -32.3, "DD-PBE0": -32.2, "r²SCAN": -32.1, "PBEsol": -26.3, "PBEsol on the mesh": -26.2}, "axial_b_MHz": {"HSE06": 0.8, "DD-PBE0": 0.8, "r²SCAN": 0.55, "PBEsol": 0.55, "PBEsol on the mesh": 0.55}, "principal_values_in_HSE06_MHz": [-33.8, -32.4, -30.7], "quadrupole_coupling_eQVzz/h_MHz": {"HSE06": 8.88, "DD-PBE0": 8.88, "r²SCAN": 8.77, "PBEsol": 9.04, "PBEsol on the mesh": 9.04}, "η_in_HSE06": 0.07}, {"nucleus": "²⁷Al", "count": 2, "place_Å": "0.65 -2.23 3.52", "from_the_nearest_atom_with_the_most_spin_Å": 1.86, "neighbours": "4 N at 1.86 to 1.92 Å", "spin_on_each_atom": {"HSE06": 0.001, "DD-PBE0": 0.001, "r²SCAN": -0.001, "PBEsol": 0.002, "PBEsol on the mesh": 0.002}, "spin_in_its_sphere_in_HSE06": {"s": -0.003, "p": -0.005, "d": 0.004}, "isotropic_a_MHz": {"HSE06": -28.3, "DD-PBE0": -28.1, "r²SCAN": -28.4, "PBEsol": -21.9, "PBEsol on the mesh": -21.8}, "axial_b_MHz": {"HSE06": 0.85, "DD-PBE0": 0.86, "r²SCAN": 0.65, "PBEsol": 0.8, "PBEsol on the mesh": 0.81}, "principal_values_in_HSE06_MHz": [-29.2, -29.1, -26.6], "axis_of_b_in_HSE06": "-0.02 0.99 0.15", "quadrupole_coupling_eQVzz/h_MHz": {"HSE06": 5.18, "DD-PBE0": 5.18, "r²SCAN": 5.06, "PBEsol": 5.09, "PBEsol on the mesh": 5.06}, "η_in_HSE06": 0.15}, {"nucleus": "¹⁴N", "count": 1, "place_Å": "-0.90 0.51 5.37", "from_the_nearest_atom_with_the_most_spin_Å": 2.82, "neighbours": "4 Al at 1.87 to 2.23 Å", "spin_on_each_atom": {"HSE06": 0.059, "DD-PBE0": 0.059, "r²SCAN": 0.064, "PBEsol": 0.074, "PBEsol on the mesh": 0.073}, "spin_in_its_sphere_in_HSE06": {"s": 0.004, "p": 0.042}, "isotropic_a_MHz": {"HSE06": 9.71, "DD-PBE0": 9.61, "r²SCAN": 10.9, "PBEsol": 8.31, "PBEsol on the mesh": 8.15}, "core's_part_of_a_in_HSE06_MHz": -2.96, "axial_b_MHz": {"HSE06": 3.18, "DD-PBE0": 3.19, "r²SCAN": 3.43, "PBEsol": 3.69, "PBEsol on the mesh": 3.64}, "principal_values_in_HSE06_MHz": [16.1, 6.56, 6.49], "axis_of_b_in_HSE06": "-0.47 0.27 0.84", "quadrupole_coupling_eQVzz/h_MHz": {"HSE06": 0.43, "DD-PBE0": 0.43, "r²SCAN": 0.48, "PBEsol": 0.57, "PBEsol on the mesh": 0.53}, "η_in_HSE06": 0.22}, {"nucleus": "¹⁴N", "count": 1, "place_Å": "-1.07 0.62 1.08", "from_the_nearest_atom_with_the_most_spin_Å": 2.91, "neighbours": "3 Al at 1.81 to 2.06 Å and 1 Y at 2.17 Å", "spin_on_each_atom": {"HSE06": 0.046, "DD-PBE0": 0.047, "r²SCAN": 0.058, "PBEsol": 0.073, "PBEsol on the mesh": 0.073}, "spin_in_its_sphere_in_HSE06": {"s": 0.003, "p": 0.032}, "isotropic_a_MHz": {"HSE06": 6.46, "DD-PBE0": 6.41, "r²SCAN": 7.87, "PBEsol": 5.64, "PBEsol on the mesh": 5.09}, "core's_part_of_a_in_HSE06_MHz": -2.27, "axial_b_MHz": {"HSE06": 2.47, "DD-PBE0": 2.5, "r²SCAN": 2.98, "PBEsol": 3.47, "PBEsol on the mesh": 3.47}, "principal_values_in_HSE06_MHz": [11.4, 4.03, 3.95], "axis_of_b_in_HSE06": "0.72 -0.41 0.56", "quadrupole_coupling_eQVzz/h_MHz": {"HSE06": -1.08, "DD-PBE0": -1.08, "r²SCAN": -1.09, "PBEsol": -1.11, "PBEsol on the mesh": -1.12}, "η_in_HSE06": 0.07}, {"nucleus": "¹⁴N", "count": 2, "place_Å": "2.23 0.52 5.43", "from_the_nearest_atom_with_the_most_spin_Å": 2.88, "neighbours": "4 Al at 1.88 to 1.91 Å", "spin_on_each_atom": {"HSE06": 0.029, "DD-PBE0": 0.029, "r²SCAN": 0.031, "PBEsol": 0.034, "PBEsol on the mesh": 0.033}, "spin_in_its_sphere_in_HSE06": {"s": 0.002, "p": 0.021}, "isotropic_a_MHz": {"HSE06": 3.61, "DD-PBE0": 3.56, "r²SCAN": 4.25, "PBEsol": 2.84, "PBEsol on the mesh": 2.85}, "core's_part_of_a_in_HSE06_MHz": -1.56, "axial_b_MHz": {"HSE06": 1.76, "DD-PBE0": 1.77, "r²SCAN": 1.87, "PBEsol": 1.86, "PBEsol on the mesh": 1.82}, "principal_values_in_HSE06_MHz": [7.13, 1.87, 1.84], "axis_of_b_in_HSE06": "0.54 0.32 0.78", "quadrupole_coupling_eQVzz/h_MHz": {"HSE06": -0.07, "DD-PBE0": -0.07, "r²SCAN": -0.07, "PBEsol": -0.08, "PBEsol on the mesh": -0.05}}, {"nucleus": "¹⁴N", "count": 2, "place_Å": "0.65 -2.35 0.37", "from_the_nearest_atom_with_the_most_spin_Å": 3.44, "neighbours": "3 Al at 1.80 to 1.82 Å", "spin_on_each_atom": {"HSE06": 0.016, "DD-PBE0": 0.016, "r²SCAN": 0.022, "PBEsol": 0.035, "PBEsol on the mesh": 0.036}, "spin_in_its_sphere_in_HSE06": {"s": 0.001, "p": 0.011}, "isotropic_a_MHz": {"HSE06": 1.52, "DD-PBE0": 1.48, "r²SCAN": 2.2, "PBEsol": 1.59, "PBEsol on the mesh": 1.53}, "core's_part_of_a_in_HSE06_MHz": -0.8, "axial_b_MHz": {"HSE06": 0.92, "DD-PBE0": 0.93, "r²SCAN": 1.22, "PBEsol": 1.65, "PBEsol on the mesh": 1.7}, "principal_values_in_HSE06_MHz": [3.36, 0.6, 0.59], "axis_of_b_in_HSE06": "0.08 0.70 0.71", "quadrupole_coupling_eQVzz/h_MHz": {"HSE06": -0.64, "DD-PBE0": -0.64, "r²SCAN": -0.58, "PBEsol": -0.49, "PBEsol on the mesh": -0.49}, "η_in_HSE06": 0.52}], "agreement_between_methods": {"about": "Each is against HSE06. The overlap is 1 − Σ|s − s′|/Σ(|s| + |s′|) over all atoms, and is 1 where their spins are the same. The counts and the mean are over the shells above that have a principal value of 5 MHz or more in HSE06, and the mean is of the changes' sizes, in the principal value whose axis lies nearest to that of HSE06's largest. DD-PBE0 has nearly HSE06's share of exact exchange in this host, so their agreement is little test.", "DD-PBE0": {"overlap_of_the_atoms'_spins": 1.0, "shells_with_the_same_sign_of_a": "6 of 6", "same_strongest_shell": true, "mean_change_in_the_largest_principal_value_percent": 1}, "r²SCAN": {"overlap_of_the_atoms'_spins": 0.95, "shells_with_the_same_sign_of_a": "6 of 6", "same_strongest_shell": true, "mean_change_in_the_largest_principal_value_percent": 11}, "PBEsol": {"overlap_of_the_atoms'_spins": 0.85, "shells_with_the_same_sign_of_a": "6 of 6", "same_strongest_shell": true, "mean_change_in_the_largest_principal_value_percent": 14}}, "host_crystal": {"space_group": "P6_3mc", "primitive_cell_Å": ["3.1071 0.0000 0.0000", "-1.5536 2.6908 0.0000", "0.0000 0.0000 4.9789"], "supercell_matrix": [[-4, 0, 0], [1, -2, 2], [2, 5, 0]], "nearest_image_Å": 12.4}, "run_times": ["a rough start in PBEsol or PBEsol+U, an HSE06 relaxation, and the couplings in HSE06 and then in the three other methods, and in PBEsol on a mesh, in VASP (159 atoms): 2,597 s on 16 vCPUs (AMD EPYC)."]}